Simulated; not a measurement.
{"series": "Mo in place of Au at the dislocations of Au", "what_changes": "the dislocation", "about": "These values are gathered from the members' own records, and the series may have further members that aren't given here. A pair of members is compared in the methods that have both. The methods disagree on it if two put it in opposite orders, each by more than any stated margin, and it's otherwise too close to tell if one is within that margin. Signs are counted likewise. A percentage is null where the mean size is within the margin. Agreement between methods doesn't show that they're right.", "quantities": [{"quantity": "the binding energy at the best place found, in eV (positive for attraction)", "methods_and_checks": ["Plane-wave PAW DFT, on periodic arrays of dislocations 1 to 4 nm apart. PBEsol relaxed the structures, or RPBE those of Fe, Co and Ni, and the other methods are single points. This kind of calculation narrowly missed its check against measurements. r²SCAN gave 9 of 13 bindings within a factor of 1.5 (median error 18%), while H in Al, N in Fe, O in Ta and Ag in Al were 36 to 70% too weak. Differences between like cases had 13 of 16 signs right, but a median error of 53%, where 50% was allowed. That covers only the hosts Al, Fe, Ni, Cu, Ag, Ta and W."], "members": [{"member": "1/2⟨110⟩ 60° dislocation", "note": "Its record lists doubts.", "PBEsol": -0.05, "r²SCAN": -0.07, "RPBE": -0.06}, {"member": "1/2⟨110⟩ edge dislocation", "note": "Its record lists doubts.", "PBEsol": -0.05, "r²SCAN": -0.07, "RPBE": -0.05}], "agreement": {"margin": 0.03, "all methods": {"on_each_member's_sign": {"agree": 2, "disagree": 0}, "on_each_pair's_order": {"agree": 0, "disagree": 0, "too_close_to_tell": 1}}, "r²SCAN against PBEsol": {"on_each_member's_sign": {"agree": 2, "disagree": 0}, "on_each_pair's_order": {"agree": 0, "disagree": 0, "too_close_to_tell": 1}, "mean_difference": -0.02, "mean_absolute_difference_as_percent_of_the_mean_size": 40.0, "mean_absolute_difference_in_changes_between_members_as_percent_of_their_mean_size": null}, "RPBE against PBEsol": {"on_each_member's_sign": {"agree": 2, "disagree": 0}, "on_each_pair's_order": {"agree": 0, "disagree": 0, "too_close_to_tell": 1}, "mean_difference": -0.005, "mean_absolute_difference_as_percent_of_the_mean_size": 10.0, "mean_absolute_difference_in_changes_between_members_as_percent_of_their_mean_size": null}}}]}